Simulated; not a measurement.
{"formula": "Mg2GeSiN4", "space_group": "Pmn2_1", "property": "point defect", "of": {"defect": "Ge vacancy"}, "method": {"name": "r²SCAN supercell at one k-point, searched from several starting structures in PBEsol, corrected for its size, and set against HSE06's band edges", "program": "VASP 6.6.1, with our DFT code for the band edges and the permittivity, and pydefect 0.10.1 for the correction", "known_error": "This sort of defect wasn't checked systematically, but donors' levels deeper than 0.1 eV were 0.4 eV from measured ones on average, and anion vacancies' 0.6 eV, and localised holes were up to 0.8 eV too deep; formation energies were 0.5 eV off for Schottky and Frenkel pairs, nearly all in halides, and a like calculation of neutral oxygen vacancies was 0.8 eV off."}, "notes": ["Charges from +4 to −4 were calculated, in a supercell of 64 atoms whose images lie 9.8 Å apart. There, at one mean-value k-point, away from Γ, VASP relaxed 66 defect structures with PBEsol, and then, with r²SCAN, the best at each charge that the defect held. A relaxation stops, often at its first step in the second functional, once it is predicted to gain under 4 meV more in the first or 8 meV in the second, and that gain is counted. One that runs out of steps may have up to 50 meV left. The size correction (after Kumagai and Oba) uses a static permittivity of 7.2 to 9.1 by axis.", "At a charge of −2 or above, the vacancy's holes can bond the anions around it in many ways. So further starting structures brought those anions together, or moved one towards the empty site. The most promising new structures, if any, were also relaxed in r²SCAN, and count where it finds them clearly lower. A still lower one isn't ruled out.", "The remaining notes are on the crystal's structure and ground state.", "The gap in r²SCAN is typically 20 to 30% too narrow, by our tests."], "caution": "Some of these results are doubtful; see the notes after them.", "values": {"host_band_gap_eV": 3.97, "stable_charges": null, "transition_levels": [{"charges": "+4/+3", "above_valence_band_eV": 0.33, "below_conduction_band_eV": 3.64}, {"charges": "+3/+2", "above_valence_band_eV": 0.42, "below_conduction_band_eV": 3.54}, {"charges": "+2/+1", "above_valence_band_eV": 1.43, "below_conduction_band_eV": 2.54}, {"charges": "+1/0", "above_valence_band_eV": null, "below_conduction_band_eV": null}, {"charges": "0/-1", "above_valence_band_eV": null, "below_conduction_band_eV": null}, {"charges": "-1/-2", "above_valence_band_eV": 2.39, "below_conduction_band_eV": 1.58}, {"charges": "-2/-3", "above_valence_band_eV": null, "below_conduction_band_eV": null}, {"charges": "-3/-4", "above_valence_band_eV": 3.54, "below_conduction_band_eV": 0.43, "kind": "hole localised at the defect"}], "formation_energy_with_fermi_level_at_valence_band_top_eV": {"+4": 4.29, "+3": 4.61, "+2": 5.03, "+1": 6.46, "0": null, "-1": 9.57, "-2": 11.96, "-3": 14.6, "-4": 18.14}, "formation_energy_with_fermi_level_in_mid_gap_eV": 7.58, "growth_for_these_energies": {"favours_the_defect": "most", "chemical_potentials_from_elements_at_0_K_eV": {"Ge": -0.03}, "in_equilibrium_with": ["the phases into which the crystal would decompose, in its place", "N₂ gas at 1000 K and 1 bar", "solid MgGeN₂ from the Materials Project", "solid Mg₃N₂ from the Materials Project"]}, "opposite_growth": {"chemical_potentials_from_elements_at_0_K_eV": {"Ge": 0.0}, "in_equilibrium_with": ["the phases into which the crystal would decompose, in its place", "elemental Ge"], "adds_to_formation_energy_eV": 0.03}, "unpaired_electrons": {"+4": 0, "+3": 1, "+2": 0, "+1": 1, "0": 0, "-1": 3, "-2": 2, "-3": 1, "-4": 0}, "capture_of_a_carrier": {"charge_before": -2, "captures": "hole", "zero_phonon_line_eV": 2.39, "relaxation_energy_eV": 0.51, "mean_phonon_energy_meV": 76, "huang_rhys_factor": 6.7, "classical_barrier_to_nonradiative_capture_eV": 1.72, "emission_peak_if_radiative_eV": 1.88, "emission_width_at_300_K_eV": 0.49}}, "structure": {"cell": {"a": 6.137, "b": 5.701, "c": 5.083}, "sites": [["Mg", "4b", 0.2497, 0.1688, 0], ["Ge", "2a", 0, 0.3494, 0.4904], ["Si", "2a", 0, 0.657, 0.99], ["N", "2a", 0, 0.377, 0.1261], ["N", "2a", 0, 0.6393, 0.6487], ["N", "4b", 0.2395, 0.8121, 0.0858]], "relaxed_in": "r²SCAN", "starting_structure": "a calculated one from the Alexandria database"}, "ground_state": {"method": "r²SCAN", "program": "our DFT code", "energy_above_hull_meV_per_atom": 55, "magnetic_order": "none"}, "notes_on_the_results": {"notes": ["Aligned by the mean electrostatic potential, HSE06's valence-band top lies 0.70 eV below r²SCAN's, and its conduction-band bottom 0.18 eV above r²SCAN's, whose gap is 3.09 eV with the supercell's settings. Unless it is said below, a deep level stays put while those edges move, so its depth changes by that edge's shift.", "The level (−2/−3) isn't settled, since if the localised hole comes out too deep, it comes out too near the valence band. The crossing (−2/−4) doesn't depend on that, and lies 3.09 eV above the valence-band top. At the level (−3/−4) the hole is localised on a single N (one with 2 Mg and 1 Si neighbours). Its energy is taken from the orbital that it empties, in the distorted cell with that orbital filled, since r²SCAN would spread it out, and moves with the valence-band top from r²SCAN to HSE06.", "At a charge of −4, its 4 nearest N (at first 1.84 to 1.91 Å away) move by 0.2 to 0.4 Å outwards. At a charge of −2, with two unpaired electrons and 73% of the atoms' spin on three N, its 4 nearest N (at first 1.84 to 1.91 Å away) move by 0.1 to 0.4 Å outwards. At a charge of −1, with three unpaired electrons and 83% of the atoms' spin on four N, its 4 nearest N (at first 1.84 to 1.91 Å away) move by 0.1 to 0.3 Å outwards. At a charge of +1, with one unpaired electron and 64% of the atoms' spin on one Si and five N, one N atom nearby moves 2.0 Å, into the empty site, and then has 2 N at 1.36 Å. At a charge of +2, one N atom nearby moves 2.0 Å, into the empty site, and then has 2 N at 1.36 Å. At a charge of −3 the defect has the localised hole. 70% of its orbital is on one N, with 8% on another N nearby. The first N's bond to Si, of 1.63 Å, lengthens by 0.06 Å, and its 2 bonds to Mg, of 1.91 Å, lengthen by 0.06 Å.", "At a charge of 0 it or the atoms near it can rearrange, but the best such structure that was found misses being stable by 0.75 eV where it comes nearest: one N atom nearby moves 1.5 Å towards the site, and then has 1 N at 1.31 Å.", "These energies put the crystal 55 meV per atom above its competing phases of other formulas, so it is taken as level with them, which narrows the chemical potentials' range or fixes them.", "At a charge of −2 the defect can capture a hole from the valence-band top, which frees 2.39 eV. The atoms then move, by 1.0 amu^½ Å in mass-weighted distance, and give 0.51 eV to phonons, so the emission peaks at 1.88 eV. Of that relaxation, 0.22 eV is the correction for the cell's size, mostly for the ions' polarisation beyond it. The motion and its forces are only those within the cell. By the forces that set off that motion, the phonons' mean energy is 76 meV, and so the Huang–Rhys factor is 6.7. That makes the band 0.46 eV wide at half its height in the cold, and 0.49 eV at 300 K. The two states' parabolas cross 1.7 eV up, which is the classical barrier to capture without light. Any error in HSE06's gap passes into these energies. Stiff modes rule the phonons' mean energy, so the Huang–Rhys factor is a lower bound. The hole is taken from its band's edge, though by this method it first traps itself in this crystal, by perhaps 0.25 eV, which would lower the zero-phonon line by as much. In our tests in GaN, this method's emission peaks were 0.15 to 0.9 eV too low.", "The closed shell at a charge of 0 came out unstable beside a stable open one, from whose structure it wasn't started. So a lower form or spin of it may have been missed, and its energy and levels aren't settled. With the Fermi level at the valence-band top, Si on Ge's site and a distant vacancy of Si together cost 0.7 eV less, so there this vacancy may turn into such a pair. By this method a hole also traps itself in the perfect crystal, by perhaps 0.25 eV, so no more than the rest of its depth binds it to the defect.", "These numbers aren't settled, and are only for information. The charges that came out stable are +4, +3, +2, +1, −1, −2, −3 and −4. With the Fermi level at the valence-band top, the formation energy came out at 8.76 eV at a charge of 0. Counted from the valence-band top, the runs put the level (+1/−1) at 1.55 eV and the level (−2/−3) at 2.64 eV.", "N₂ is taken as no richer than at 1000 K and 1 bar, and all else is at 0 K. No growth is in equilibrium with so unstable a crystal. Its own atoms' chemical potentials are on average 0.05 eV higher than those that are used, and one element's may be many times that, which would shift the formation energies, but not the levels.", "The size correction reaches 5.0 eV, so the energy at a charge of +4, −2 and −4 is less sure. The level (+4/+3) lies inside r²SCAN's own valence band, and would leave the gap if it moved with that edge to HSE06's. The level (+3/+2) lies inside r²SCAN's own valence band, and would leave the gap if it moved with that edge to HSE06's. By this method, the last hole at a charge of +4 is bound hardly more deeply, if at all, than one that traps itself in the perfect crystal, which gains perhaps 0.25 eV with its self-interaction avoided. So it may belong or pass to the host, and that charge may not be stable. The charge +3 is stable by only 0.05 eV, which is within this method's error, so it may not be stable at all. Its structure at a charge of +4 and +3 isn't described here, and may differ by bonds that are broken or made. Each charge's spin was chosen at a k-point that splits degenerate levels, and in PBEsol unless another came close there, so a higher one may be the true one. Only the nearest neighbours are listed, so longer bonds may be left out. HSE06 often makes so wide a gap too narrow, by a few tenths of an eV or, in the widest, by over 2 eV, so levels may lie further from one edge or both than is given, and one just inside the true gap may be missed. The edges' error also passes into the formation energies of charged states, and of those with a shallow or localised carrier."]}, "run_times": {"this_property": ["Our DFT code, r²SCAN single point (16 atoms, 54 k-points): 10 s on 4 vCPUs (Intel Xeon 6975P-C).", "Our DFT code, HSE06 single point (16 atoms, 36 k-points): 36 s on 16 vCPUs (Intel Xeon).", "Our DFT code, r²SCAN single point with band energies (16 atoms, 108 k-points, bands at 4 k-points): 10 s on 4 vCPUs (AMD EPYC 9R45).", "Our DFT code, r²SCAN DFPT Γ-point phonons, permittivity and Born charges with their ground state (16 atoms, 54 k-points, further k-points of its own for the field's response): 78 s on 4 vCPUs (AMD EPYC 9R45).", "pydefect, finite-size charge corrections, 74 runs: 2 to 4 s each on 4 vCPUs (AMD EPYC), summing to 2.7 min.", "Its runs, timed or not, include those on the perfect crystal, and any on an element, but not those behind its hull of competing phases."]}}